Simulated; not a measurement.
{"property": "binding energies and charge levels of a defect pair", "host": "β-Ga₂O₃", "formula": "Ga2O3", "space_group": "C2/m", "defect": "Ca on a site of Ga next to Fe on a site of Ga", "symbol": "Ca_Ga–Fe_Ga", "method": "The defects' values and the gaps are calculated by DFT, and not measured. The main ones are the hybrid HSE06's, with PBE0's and r²SCAN's beside them where those were obtained. The program is the DFT code, a plane-wave PAW code, at 420 eV, with one mean-value k-point in each supercell. In every functional the cell is held at r²SCAN's lattice, and the host's sites and the distances between them are r²SCAN's. At each charge r²SCAN relaxed many starts in the small cell (sites, bonds made or broken, spins and random moves), and the best of those in the main cell. HSE06 then relaxed the best few at the charges that might be stable, with further starts where a carrier might settle on one atom. PBE0, whose gap is wider, relaxed HSE06's lowest states again. Charged cells have Kumagai and Oba's correction (Phys. Rev. B 89, 195205), by our own code, with the static permittivity. Band edges are the perfect crystal's in the same functional, a hybrid's from a coarse mesh plus r²SCAN's change to a fine one, and they aren't shifted to the measured gap. As a check of the size, r²SCAN's lowest structures were relaxed again in the large cell. There is no spin–orbit coupling, dispersion term or vibrational energy. Each run's spin is collinear and fixed. Open shells with no net spin were tried only on dangling bonds in a covalent crystal, or where some moments had turned over by themselves. Holes on separate anions were mostly tried only with parallel spins, so their net spin is undecided.", "known_error": "Against 60 measured levels of pairs, most of them in Si and none a deep one in an oxide, this method's HSE06 missed by 0.09 eV on average and by at most 0.42, so close levels or spins may be in the wrong order, and 14 of the 60 came out metastable or at or beyond a band's edge. Against 18 measured binding energies HSE06 missed by 0.21 eV on average and by at most 0.74, nearly always binding too strongly. Other functionals' values weren't checked against measurements. Levels in wide-gap oxides and nitrides are probably less sure, since they move with the share of exact exchange. The large cell moved about 95% of r²SCAN's levels and bindings by 0.09 eV or less, though it tends to move a layered host's further. Searching 61 defects again, with three times the random moves, found a lower state in HSE06 for 5 of them, by 0.2 to 0.5 eV, and at 7 of 183 stable charges.", "definitions": "The two parts are nearest neighbours of their kinds of site, and an interstitial lies beside its partner or on an atom beside it. A binding energy is the separate parts' energy less the pair's, so it's positive where they attract. At a fixed charge the parts share it in the cheapest way that their counted states allow, which may leave a hole (h⁺) or an electron (e⁻) to the crystal. At a given Fermi level each has its own stable charge, and electrons come and go at that level. A neutral defect is the lowest of its neutral state and its charged ones with their carriers given to the crystal, at the band's edge or self-trapped. Each charge has the lowest sites, shape and spin that were found for it, so a level may join states on unlike sites. Levels are thermodynamic. Stable charges, structures and unlabelled values are HSE06's. A level at or just beyond an edge is of a localised state, and may lie inside the real gap, above all where HSE06's is too narrow. Another functional's values are for the same charges, from its own valence band, and may lie outside its own gap. They're left out where no such state was obtained in it, or its lowest isn't counted. A state isn't counted if a carrier has over 30% of its weight spread on the far half of the atoms, so shallow, hydrogen-like levels are missing, and such a donor or acceptor shows as charged across the gap. Nor is one in which the host breaks down at an extreme charge, by joining its anions with more holes than the parts bring or by further atoms leaving their sites, though most that have a milder charge's shape do count, as do most pairs with v_O at +2. Such states weren't searched in full. A state's energy is its cell's less the perfect cell's, with its electrons exchanged at the valence band's top and no reservoir for its atoms. Its nearest atoms are in Å from its middle. An atom's moment is the spin in its share of the cell, which can be a neighbour's dangling bond's. A small v is a vacancy.", "notes_with_values_in_HSE06_unless_they_name_another_method": ["Some of these results are doubtful; see the notes after them."], "band_gap_eV": {"HSE06": 4.18, "PBE0": 4.9, "r2SCAN": 3.03}, "binding_energies": {"at_fixed_charge": [{"reaction": "Ca_Ga(0) + Fe_Ga(+1) → Ca_Ga–Fe_Ga(+1)", "binding_eV": {"HSE06": 0.57, "PBE0": 0.56, "r2SCAN": 0.96, "r2SCAN_in_the_large_cell": 0.94}}, {"reaction": "Ca_Ga(0) + Fe_Ga(0) → Ca_Ga–Fe_Ga(0)", "binding_eV": {"HSE06": 0.6, "PBE0": 0.58, "r2SCAN": 1.01, "r2SCAN_in_the_large_cell": 0.99}}, {"reaction": "Ca_Ga(-1) + Fe_Ga(0) → Ca_Ga–Fe_Ga(-1)", "binding_eV": {"HSE06": 0.07, "PBE0": 0.07, "r2SCAN": 0.09, "r2SCAN_in_the_large_cell": 0.09}}], "by_fermi_level_in_HSE06": [{"fermi_level": "the host's own trapped hole's", "reaction": "Ca_Ga(+1) + Fe_Ga(+1) + e⁻ → Ca_Ga–Fe_Ga(+1)", "binding_eV": {"HSE06": 0.36}}, {"fermi_level": "mid-gap", "reaction": "Ca_Ga(-1) + Fe_Ga(0) → Ca_Ga–Fe_Ga(-1)", "binding_eV": {"HSE06": 0.07}}, {"fermi_level": "the conduction band's bottom", "reaction": "Ca_Ga(-1) + Fe_Ga(-1) → Ca_Ga–Fe_Ga(-1) + e⁻", "binding_eV": {"HSE06": -0.32}}], "between_neutral_defects_in_HSE06": {"binding_eV": {"HSE06": 0.6}, "with_their_carriers_in_the_crystal": []}}, "stable_charges_in_HSE06": [1, 0, -1], "charge_transition_levels": [{"transition": "(+1/0)", "above_valence_band_eV": {"HSE06": 0.62, "PBE0": 0.99, "r2SCAN": 0.53, "r2SCAN_in_the_large_cell": 0.53}, "below_conduction_band_in_HSE06_eV": 3.57}, {"transition": "(0/-1)", "above_valence_band_eV": {"HSE06": 1.29, "PBE0": 1.66, "r2SCAN": 1.11, "r2SCAN_in_the_large_cell": 1.11}, "below_conduction_band_in_HSE06_eV": 2.9}], "parts_alone": {"Ca_Ga": {"stable_charges_in_HSE06": [1, 0, -1], "charge_transition_levels": [{"transition": "(+1/0)", "above_valence_band_eV": {"HSE06": 0.45, "PBE0": 0.83, "r2SCAN": -0.67, "r2SCAN_in_the_large_cell": -0.66}, "below_conduction_band_in_HSE06_eV": 3.74}, {"transition": "(0/-1)", "above_valence_band_eV": {"HSE06": 0.77, "PBE0": 1.15, "r2SCAN": 0.2, "r2SCAN_in_the_large_cell": 0.21}, "below_conduction_band_in_HSE06_eV": 3.42}]}, "Fe_Ga": {"stable_charges_in_HSE06": [1, 0, -1], "charge_transition_levels": [{"transition": "(+1/0)", "above_valence_band_eV": {"HSE06": 0.64, "PBE0": 1.02, "r2SCAN": 0.58, "r2SCAN_in_the_large_cell": 0.58}, "below_conduction_band_in_HSE06_eV": 3.54}, {"transition": "(0/-1)", "above_valence_band_eV": {"HSE06": 3.79, "PBE0": 4.17, "r2SCAN": 3.19, "r2SCAN_in_the_large_cell": 3.18}, "below_conduction_band_in_HSE06_eV": 0.39}]}}, "states": [{"method": "HSE06", "charge": 1, "stable_for_fermi_levels_eV": [0.0, 0.62], "net_spin_μB": 3, "structure": "One Fe lies on a 6-fold site of Ga, with 6 O at 1.74 to 1.95 Å. One Ca lies on a 6-fold site of Ga, with 6 O at 2.14 to 2.35 Å. Those two atoms are 3.13 Å apart. Its largest moments, in μB, are 2.79 on Fe and 0.20 on O.", "energy_eV": {"HSE06": 1270.8}, "of_which_Kumagai_Oba_correction_eV": 0.195, "nearest_atoms": ["Fe 0.00 1.56 0.06", "Ca 0.00 -1.56 -0.06", "O 0.37 0.39 -1.17", "O 0.27 2.98 -1.06", "O -1.84 1.51 -0.27", "O -0.14 0.25 1.43", "O 1.82 1.58 0.63", "O -0.18 2.98 1.39", "O -2.12 -1.53 -0.35", "O 0.50 -3.32 -1.24", "O 2.05 -1.49 0.83", "O -0.12 -3.21 1.51"], "next_state_found": {"method": "HSE06", "higher_by_eV": {"HSE06": 0.13}, "net_spin_μB": 5, "structure": "One Ca lies on a 6-fold site of Ga, with 6 O at 2.17 to 2.33 Å. One Fe lies on a 6-fold site of Ga, with 6 O at 1.77 to 2.10 Å. Those two atoms are 3.13 Å apart. Its largest moments, in μB, are 3.56 on Fe, 0.63 on O, 0.32 on O, 0.12 on O, 0.11 on O and 0.10 on O."}}, {"method": "HSE06", "charge": 0, "stable_for_fermi_levels_eV": [0.62, 1.29], "net_spin_μB": 4, "structure": "One Ca lies on a 6-fold site of Ga, with 6 O at 2.15 to 2.32 Å. One Fe lies on a 6-fold site of Ga, with 6 O at 1.77 to 2.11 Å. Those two atoms are 3.11 Å apart. Its largest moments, in μB, are 3.56 on Fe, 0.13 on O, 0.10 on O and 0.10 on O.", "energy_eV": {"HSE06": 1271.417}, "of_which_Kumagai_Oba_correction_eV": 0, "nearest_atoms": ["Ca 0.00 -1.56 -0.05", "Fe 0.00 1.56 0.05", "O 0.41 0.36 -1.19", "O 0.32 3.00 -1.09", "O -0.16 2.97 1.38", "O -0.12 0.21 1.45", "O -1.96 1.49 -0.32", "O 1.99 1.53 0.74", "O -2.13 -1.54 -0.36", "O 0.51 -3.32 -1.24", "O 2.08 -1.52 0.82", "O -0.10 -3.23 1.51"], "next_state_found": {"method": "HSE06", "higher_by_eV": {"HSE06": 0.21}, "net_spin_μB": 2, "structure": "One Ca lies on a 6-fold site of Ga, with 6 O at 2.15 to 2.33 Å. One Fe lies on a 6-fold site of Ga, with 6 O at 1.77 to 1.95 Å. Those two atoms are 3.09 Å apart. Its largest moments, in μB, are 1.93 on Fe and 0.12 on O."}}, {"method": "HSE06", "charge": -1, "stable_for_fermi_levels_eV": [1.29, 4.18], "net_spin_μB": 5, "structure": "One Ca lies on a 6-fold site of Ga, with 6 O at 2.16 to 2.31 Å. One Fe lies on a 6-fold site of Ga, with 6 O at 1.88 to 2.13 Å. Those two atoms are 3.07 Å apart. Its largest moments, in μB, are 4.27 on Fe, 0.19 on O, 0.12 on O and 0.10 on O.", "energy_eV": {"HSE06": 1272.704}, "of_which_Kumagai_Oba_correction_eV": 0.093, "nearest_atoms": ["Ca -0.01 -1.54 -0.03", "Fe 0.01 1.54 0.03", "O 0.48 0.24 -1.25", "O 0.35 3.11 -1.12", "O -1.96 1.50 -0.31", "O -0.12 0.14 1.55", "O 1.95 1.55 0.76", "O -0.14 3.10 1.47", "O -2.14 -1.53 -0.35", "O 0.49 -3.31 -1.22", "O 2.07 -1.53 0.86", "O -0.12 -3.23 1.54"], "next_state_found": {"method": "HSE06", "higher_by_eV": {"HSE06": 0.06}, "net_spin_μB": 5, "structure": "One Ca lies on a 6-fold site of Ga, with 6 O at 2.16 to 2.32 Å. One Fe lies on a 6-fold site of Ga, with 6 O at 1.97 to 2.15 Å. Those two atoms are 3.19 Å apart. Its largest moments, in μB, are 4.30 on Fe, 0.13 on O, 0.12 on O, 0.11 on O and 0.10 on O."}}, {"method": "HSE06", "charge": -2, "stable_for_fermi_levels_eV": null, "net_spin_μB": 4, "structure": "One Ca lies on a 6-fold site of Ga, with 6 O at 2.17 to 2.32 Å. One Fe lies on a 6-fold site of Ga, with 6 O at 2.02 to 2.25 Å. Those two atoms are 3.15 Å apart. Its largest moments, in μB, are 3.67 on Fe.", "energy_eV": {"HSE06": 1276.965}, "of_which_Kumagai_Oba_correction_eV": 0.514}], "search": {"charges_tried": [-3, -2, -1, 0, 1, 2], "r2SCAN_relaxations_in_the_small_cell": 338, "r2SCAN_relaxations_in_the_main_cell": 30, "HSE06_relaxations": 35}, "host_crystal": {"lattice": "relaxed in r²SCAN", "primitive_cell_Å": ["0.0000 3.0389 0.0000", "-1.3883 0.0000 5.6397", "6.1273 -1.5195 0.0024"], "atoms_Å": ["Ga 0.7000 0.0000 1.6630", "Ga 4.0390 1.5195 3.9792", "Ga 3.9246 0.0000 1.0480", "Ga 0.8144 1.5195 4.5941", "O 1.1667 0.0000 3.4363", "O 3.5723 1.5195 2.2059", "O 2.0360 0.0000 0.3591", "O 2.7030 1.5195 5.2830", "O 5.0319 0.0000 4.2674", "O -0.2929 1.5195 1.3748"], "static_permittivity_in_r2SCAN_xx_yy_zz": [10.2, 10.4, 12.2], "supercells": {"small": {"atoms": 80, "nearest_image_Å": 9.5}, "main": {"atoms": 170, "nearest_image_Å": 12.6, "matrix": [[-2, -2, -1], [-4, 1, 0], [1, -1, -2]], "k_point": [0.23, -0.188, -0.083]}, "large": {"atoms": 340, "nearest_image_Å": 16.3}}}, "notes_on_the_results": {"notes_with_values_in_HSE06_unless_they_name_another_method": ["Fe_Ga(+1) has another spin within 0.1 eV, so its spin is undecided.", "In HSE06 the host traps a hole by itself, 0.24 eV from the band's edge, so a further one that a defect holds no more than 0.05 eV deeper isn't counted."]}, "run_times": ["search of many r²SCAN relaxations, four at a time, in the small cell, 8 runs (80 atoms): 843 to 2,778 s each on 16 vCPUs (AMD EPYC).", "r²SCAN relaxation, in the main cell, 31 runs: 52 to 398 s each on 8 vCPUs (AMD EPYC, Intel Xeon).", "HSE06 band edges, in the primitive cell (10 atoms): 16 s on 32 vCPUs (AMD EPYC).", "r²SCAN band edges, in the primitive cell, 2 runs (10 atoms): 4 to 44 s each on 32 vCPUs (AMD EPYC).", "HSE06 relaxation, in the main cell, 36 runs: 7 to 28 s each on one H100.", "r²SCAN relaxation, in the large cell: 58 s on 32 vCPUs (AMD EPYC).", "r²SCAN relaxation, in the large cell, 5 runs: 11 to 13 s each on one H100.", "PBE0 relaxation, in the main cell, 6 runs: 7 to 13 s each on one H100.", "PBE0 band edges, in the primitive cell (10 atoms): 13 s on 32 vCPUs (AMD EPYC)."]}